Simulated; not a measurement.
{"formula": "CeMnBr6", "space_group": "P-31m", "property": "effective masses", "method": {"name": "r²SCAN+U+rVV10 without spin–orbit coupling or phonons, as the bare bands' conductivity masses, averaged over each edge's carriers at 300 K", "program": "The DFT code and BoltzTraP2 26.3.1"}, "notes": ["A carrier's mass is the harmonic mean over directions.", "The distance to the next band is the least at one k-point, among the states within 0.1 eV of the edge.", "A density-of-states mass is that of one band with both spins which would hold as many carriers.", "The moments are held in their order, which a real crystal may have lost at 300 K. Another order, even of nearly the same energy, can halve or double a heavy mass.", "Values are capped at 50 mₑ. A heavier mass is only rough, and the interpolation's noise can make it far too light.", "These masses can depend strongly on the U, and with the same U two codes differed by a quarter in one of our tests. Real carriers in such a crystal may hop as small polarons, which are left out.", "Coordinates of k are in the reciprocal axes of the conventional cell.", "The remaining notes are on the crystal's structure and ground state.", "r²SCAN leaves the 4f electron of trivalent Ce at the Fermi level, which can make an insulator a metal. A partly filled 4f shell has several states in r²SCAN, and a calculation can end in one that is up to 0.1 eV per atom above the lowest.", "In our tests on five chlorides and bromides, the gap in r²SCAN with a U was up to 1.5 eV too narrow.", "r²SCAN+U+rVV10 can choose the wrong magnetic order, or give one to a crystal that really has none."], "caution": "Some of these results are doubtful; see the notes after them.", "values": {"electron_mass_mₑ": "over 50", "electron_masses_by_direction_mₑ": {"in the ab plane": "over 50", "along c": "over 50"}, "electron_density_of_states_mass_mₑ": 26, "effective_density_of_conduction_states_at_300_K_per_cm3": 3.4e+21, "conduction_bottom_at": "K", "distance_to_the_next_conduction_band_of_its_spin_eV": 0.08, "distance_to_the_conduction_bottom_of_the_other_spin_eV": 0.04, "hole_mass_mₑ": 3.5, "hole_masses_by_direction_mₑ": {"in the ab plane": 3.4, "along c": 3.6}, "hole_density_of_states_mass_mₑ": 7.8, "effective_density_of_valence_states_at_300_K_per_cm3": 5.5e+20, "valence_top_at": "near k = (0.25, −0.13, 0.17)", "distance_to_the_next_valence_band_of_its_spin_eV": 0.0, "distance_to_the_valence_top_of_the_other_spin_eV": 0.21}, "structure": {"cell": {"a": 6.645, "c": 6.858}, "sites": [["Ce", "1a", 0, 0, 0], ["Mn", "1b", 0, 0, 0.5], ["Br", "6k", 0.3223, 0, 0.2614]], "relaxed_in": "r²SCAN+U+rVV10 (U = 1.7 eV on Mn)", "starting_structure": "a calculated one from the Alexandria database"}, "ground_state": {"method": "r²SCAN+U+rVV10", "program": "dft", "energy_above_hull_meV_per_atom": 54, "magnetic_order": "ferromagnetic", "kind_of_order_is_decided_in_this_method": false}, "notes_on_the_results": {"notes": ["Electrons, whose edge lies at K: 600 mₑ in the ab plane and 950 along c, with a harmonic mean of 680. Their density-of-states mass, that of one band with both spins which would hold as many carriers as all their valleys do, is 26.3 mₑ. At the edge's own wavevector, the next band of its spin lies 0.14 eV higher. Among the states within 0.1 eV of the edge, that vertical distance falls to about 0.08 eV. The other spin's edge lies about 0.04 eV higher.", "The valence band comes within 0.02 eV of its top at a point near k = (0.25, −0.12, 0.17) too.", "HSE06 puts the conduction bottom at M, so the electrons' masses may differ from these.", "The gap of these bands, 0.94 eV, is well under HSE06's, 1.99, so their edges may be other states than the real ones, or have other shapes.", "The conduction band may be cerium's 4f, which r²SCAN misplaces.", "The remaining notes are on the crystal's structure and ground state.", "The crystal's relaxation began in space group C2/m with 8 atoms in the primitive cell, and ended within 0.03 Å of the higher symmetry of space group P-31m.", "The magnetic order is undecided, since the lowest states are too close to rank with confidence.", "Its Ce comes out tetravalent, with no moment, which is doubtful in a compound without N, O, F or Cl: in our tests Ce was trivalent in all 30 such compounds that had a gap and a measured structure, though most of their formulas ask for that. So the real crystal, if it exists, may have moments on Ce, and then a narrower gap or none, whatever the method's usual error."], "on_the_method": {"known_error": "We have no test on magnets or on bands as narrow as its electrons' and holes', whose masses depend strongly on the functional and the U, and whose real carriers often hop as small polarons."}}, "run_times": {"this_property": ["r²SCAN+U+rVV10 single point with band energies, 7 runs (8 atoms, 144 k-points, spin-polarised): from 28 s (bands at 255 k-points) to 91 s (bands at 320 k-points) on 16 vCPUs, summing to 4.8 min.", "BoltzTraP2, band interpolation and Boltzmann transport (8 atoms, 19 bands, 605 irreducible k-points): 74 s on 4 vCPUs (Intel Xeon).", "Together these used 83 vCPU-minutes."]}}